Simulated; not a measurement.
{"formula": "Ba2Ca2BiSbS", "space_group": "I4mm", "property": "lattice thermal conductivity", "of": {"temperature_K": 300}, "method": {"name": "harmonic phonons by finite displacements in r²SCAN+rVV10", "program": "Our DFT code for the forces and phonopy 4.13 for the interpolation, with our own scripts for the force constants and sums", "known_error": "In our tests of r²SCAN, 11 of 136 crystals with a measured structure had an imaginary mode, and in 7 crystals whose lowest mode was at 20i to 73i cm⁻¹, VASP's lay within 9 cm⁻¹ of it."}, "notes": ["Wavevectors q are in the reciprocal axes of the conventional cell.", "The vibrations are calculated without spin–orbit coupling, which can shift them with such heavy atoms.", "The remaining notes are on the crystal's structure and ground state.", "The ground state's two gaps alone don't show whether spin–orbit coupling has inverted the bands.", "Without spin–orbit coupling, the gap in r²SCAN+rVV10 of a compound of Pb, Bi or Po can be far wider than the real one, as it is in PbTe and Bi₂Te₃.", "With spin–orbit coupling a gap in r²SCAN+rVV10 is usually too narrow, unless the bands are inverted, so it needn't be nearer the real one than the gap without."], "values": {"conductivity_W_per_m_K": null}, "structure": {"cell": {"a": 5.241, "c": 18.062}, "sites": [["Ba", "2a", 0, 0, 0], ["Ba", "2a", 0, 0, 0.3472], ["Ca", "4b", 0, 0.5, 0.1715], ["Bi", "2a", 0, 0, 0.8003], ["Sb", "2a", 0, 0, 0.5471], ["S", "2a", 0, 0, 0.1733]], "relaxed_in": "r²SCAN+rVV10", "starting_structure": "a calculated one from the Open Quantum Materials Database"}, "ground_state": {"method": "r²SCAN+rVV10", "program": "our DFT code", "energy_above_hull_meV_per_atom": 0, "magnetic_order": "none"}, "notes_on_the_results": {"notes": ["No conductivity was calculated, since the Boltzmann equation needs every phonon to be real.", "There are imaginary modes at 1 of the 4 wavevectors that were calculated. The lowest calculated mode is 39i cm⁻¹ at q = (1/2, 1/2, 0). It has 100% of its kinetic energy on Ca, and moves the atoms mostly perpendicular to c. Ca moves furthest. So the crystal would distort at 0 K, unless zero-point motion prevents it. Heat can make such a structure stable, which harmonic phonons can't show."]}, "run_times": {"this_property": ["Our DFT code, r²SCAN+rVV10 single point (7 atoms, 256 k-points): 22 s on 4 vCPUs (AMD EPYC).", "Our DFT code, r²SCAN+rVV10 single point, 39 runs: from 15 s to 56 s (both of those: 7 atoms, 256 k-points) on 16 vCPUs (AMD EPYC), summing to 18 min.", "Our DFT code, r²SCAN DFPT permittivity and Born charges with their ground state (7 atoms, 147 k-points, 588-point k-mesh for the density and further k-points of its own for the field's response): 58 s on 16 vCPUs (AMD EPYC).", "phonopy, phonon spectrum and thermal properties from given force constants (7 atoms): 3 s on 4 vCPUs (AMD EPYC).", "phonopy, phonon density of states from given force constants (7 atoms): 1 s on 4 vCPUs (AMD EPYC).", "Together these used 5.1 vCPU-hours."]}}